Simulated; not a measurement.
{"formula": "SrYSi3", "space_group": "Cmcm", "property": "electric field gradients and quadrupole couplings", "method": {"name": "r²SCAN", "program": "dft", "known_error": "In our tests on 74 crystals, 83 quadrupole couplings of various elements lay typically 10% from the measured ones, and within 25% four times in five, though small ones can be far off."}, "notes": ["The gradients are for atoms at rest. Vzz is the tensor's principal value of largest size. A coupling is the size of eQVzz/h, for the isotope's tabulated quadrupole moment Q (Stone, IAEA, INDC(NDS)-0833, 2021). A site's number counts its element's sites in the structure's order."], "caution": "Some of these results are doubtful; see the notes after them.", "values": {"sites": {"Sr": {"Vzz_1e21_V_per_m2": -1.62, "asymmetry": 0.03, "Vzz_axis": "along c", "isotope": "87Sr", "quadrupole_coupling_size_MHz": 12.0, "highest_NQR_line_MHz": 2.0}, "Y": {"Vzz_1e21_V_per_m2": 0.43, "asymmetry": 0.05}, "Si1": {"Vzz_1e21_V_per_m2": -4.18, "asymmetry": 0.45}, "Si2": {"Vzz_1e21_V_per_m2": -2.98, "asymmetry": 0.13}, "Si3": {"Vzz_1e21_V_per_m2": -2.93, "asymmetry": 0.22}}}, "structure": {"cell": {"a": 4.526, "b": 24.854, "c": 3.93}, "sites": [["Sr", "4c", 0, 0.0729, 0.25], ["Y", "4c", 0, 0.7964, 0.25], ["Si", "4c", 0, 0.3774, 0.25], ["Si", "4c", 0, 0.4746, 0.25], ["Si", "4c", 0, 0.6796, 0.25]], "relaxed_in": "r²SCAN", "starting_structure": "a calculated one from the Alexandria database"}, "ground_state": {"method": "r²SCAN", "program": "dft", "energy_above_hull_meV_per_atom": 35, "magnetic_order": "none"}, "notes_on_the_results": {"notes": ["At Y, Si1, Si2 and Si3, a coarser mesh of k-points may change the gradient by up to a quarter, or by 0.04 × 10²¹ V/m² where it is small."]}, "run_times": {"this_property": ["r²SCAN single point with electric field gradients, 2 runs (10 atoms): 10 s (880 k-points) and 19 s (1,792 k-points) on 16 vCPUs (AMD EPYC)."]}}